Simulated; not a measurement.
{"formula": "B4C", "space_group": "Cm", "property": "relaxed structure and ground state", "method": {"name": "vdW-DF3-opt2", "program": "VASP 6.6.1", "in_general": "The crystal is relaxed with density functional theory in VASP, a plane-wave PAW code, using vdW-DF3-opt2, a nonlocal van der Waals functional, with spin. DFT starts from a learned potential's guess (PET-MAD or PET-OMat) where that lies near the starting structure, and from the starting structure too where the guess goes far. A few collinear magnetic orders are tried wherever a moment survives, and the relaxation keeps the starting symmetry unless such an order lowers it. All this is at 0 K, for perfectly ordered crystals, without zero-point energy, spin–orbit coupling or a Hubbard U. VASP gives the energies, forces and stresses, and our own optimiser moves the atoms and the cell, with the stress corrected for the finite cutoff.", "caveats": ["Real boron carbide has mostly B₁₁C icosahedra and C–B–C chains, and is rhombohedral because the C takes different places in different icosahedra. In this ordered monoclinic model it always takes the same."]}, "values": {"volume_Å3_per_atom": 7.21, "density_g_per_cm3": 2.54, "formation_energy_eV_per_atom": -0.119, "band_gap_eV": 2.9, "least_direct_gap_eV": 3.14, "magnetic_order": "none"}, "structure": {"cell": {"a": 8.754, "b": 5.593, "c": 5.04, "beta": 118.77}, "sites": [["B", "2a", 0, 0, 0], ["B", "2a", 0.1849, 0, 0.6575], ["B", "2a", 0.3829, 0, 0.6314], ["B", "2a", 0.6938, 0, 0.8085], ["B", "4b", 0.0244, 0.1626, 0.3245], ["B", "4b", 0.1324, 0.2569, 0.1187], ["B", "4b", 0.2507, 0.2544, 0.5142], ["B", "4b", 0.3566, 0.1611, 0.3038], ["C", "2a", 0.1964, 0, 0.9943], ["C", "2a", 0.5721, 0, 0.9233], ["C", "2a", 0.818, 0, 0.7009]], "relaxed_in": "vdW-DF3-opt2", "starting_structure": "a calculated one from the Materials Project", "before_relaxation": {"space_group": "Cm", "cell": {"a": 8.755, "b": 5.594, "c": 5.046, "beta": 118.8}, "sites": [["B", "2a", 0, 0, 0], ["B", "2a", 0.1852, 0, 0.6566], ["B", "2a", 0.3833, 0, 0.631], ["B", "2a", 0.6939, 0, 0.8082], ["B", "4b", 0.0248, 0.1625, 0.3239], ["B", "4b", 0.1327, 0.2569, 0.1184], ["B", "4b", 0.2509, 0.2544, 0.5141], ["B", "4b", 0.3566, 0.161, 0.3039], ["C", "2a", 0.1964, 0, 0.9943], ["C", "2a", 0.5729, 0, 0.9228], ["C", "2a", 0.8176, 0, 0.7012]]}}, "notes_on_the_results": {"notes": ["Relaxed B₄C: space group Cm, 15 atoms in the primitive cell, 7.21 Å³ per atom, 2.54 g/cm³", "Neighbours: B1 and B6 have 2 C at 1.58 to 1.76 Å and 4 B at 1.75 to 1.80 Å. B2, B3 and B7 have 1 C at 1.60 to 1.65 Å and 5 B at 1.75 to 1.83 Å. B4 has 2 C at 1.43 and 1.44 Å (179° apart). B5 has 6 B at 1.73 to 1.83 Å. B8 has 5 B (1 at 1.73, 1 at 1.79 and 3 at 1.80 Å) and 1 C at 1.76 Å. C1 has 6 B (1 at 1.65, 1 at 1.73 and 4 at 1.76 Å). C2 and C3 have 4 B at 1.43 to 1.61 Å.", "Formation energy: −0.119 eV per atom, from α-rhombohedral B (space group R-3m) and graphite (space group P6_3/mmc).", "Magnetism: no moments survive from a start with parallel spins.", "Band gap (vdW-DF3-opt2): 2.90 eV, indirect, from the zone-boundary point k = (1, 0, 0) to the zone-boundary point k = (0, 0, 0.5). The least direct gap is 3.14 eV, at the zone-boundary point k = (0, 0, 0.5). Here k is in the reciprocal axes of the conventional cell."]}, "run_times": {"this_calculation": ["The learned potential PET-MAD, first guess at the structure, which DFT may not use (15 atoms): 10 s on 4 vCPUs (AMD EPYC).", "VASP, vdW-DF3-opt2 single point, 2 runs (15 atoms): 28 s (189 k-points) and 71 s (48 k-points, spin-polarised, light settings) on 32 vCPUs (AMD EPYC).", "The learned potential PET-OMat, finite-difference Hessian to precondition DFT's relaxation (15 atoms): 10 s on 4 vCPUs (AMD EPYC).", "VASP, vdW-DF3-opt2 relaxation (15 atoms, 48 k-points, 4 steps): 50 s on 32 vCPUs (AMD EPYC).", "VASP, vdW-DF3-opt2 single point with band energies (15 atoms, 80 k-points, bands at 174 k-points): 43 s on 32 vCPUs (AMD EPYC).", "Together these used 1.7 vCPU-hours."]}}